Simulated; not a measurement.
{"formula": "GdRh", "space_group": "Pm-3m", "property": "relaxed structure and ground state", "method": {"name": "PBE", "program": "dft", "in_general": "The crystal is relaxed with density functional theory in a plane-wave PAW code, using PBE, a GGA functional, with spin. DFT starts from a learned potential's guess (PET-MAD or PET-OMat) where that lies near the starting structure, and from the starting structure too where the guess goes far. A few collinear magnetic orders are tried wherever a moment survives, and the relaxation keeps the starting symmetry unless such an order lowers it. All this is at 0 K, for perfectly ordered crystals, without zero-point energy, spin–orbit coupling, a Hubbard U or long-range dispersion forces."}, "caution": "Some of these results are doubtful; see the notes after them.", "values": {"volume_Å3_per_atom": 20.76, "density_g_per_cm3": 10.4, "formation_energy_eV_per_atom": -0.764, "band_gap_eV": 0.0, "magnetic_order": "ferromagnetic", "net_spin_moment_μB_per_formula_unit": 7.02, "largest_atomic_spin_moment_μB": 6.97}, "structure": {"cell": {"a": 3.463}, "sites": [["Gd", "1a", 0, 0, 0], ["Rh", "1b", 0.5, 0.5, 0.5]], "relaxed_in": "PBE", "starting_structure": "a measured one from the Crystallography Open Database", "before_relaxation": {"space_group": "Pm-3m", "cell": {"a": 3.435}, "sites": [["Gd", "1a", 0, 0, 0], ["Rh", "1b", 0.5, 0.5, 0.5]]}}, "measured": ["Measured at an unlisted temperature: a = 3.435 Å (Zeitschrift für Metallkunde 64, 197, 1973; COD 1523669). The relaxed volume is 2.5% larger."], "notes_on_the_results": {"notes": ["Relaxed GdRh: space group Pm-3m, 2 atoms in the primitive cell, 20.76 Å³ per atom, 10.40 g/cm³", "Neighbours: Gd has 8 Rh at 3.00 Å and 6 Gd at 3.46 Å. Rh has 8 Gd at 3.00 Å and 6 Rh at 3.46 Å.", "Formation energy: −0.764 eV per atom, from hcp Gd (space group P6_3/mmc, antiferromagnetic in PBE, unlike the real metal) and fcc Rh (space group Fm-3m).", "Magnetism: undecided, since the lowest states are too close to rank with confidence. One has opposed spins and no net moment, and the results here are for another, which is ferromagnetic, with a net moment of 7.02 μB per formula unit (μ₀M = 1.970 T). The moments within atomic spheres, whose radii are about 0.4 of each atom's shortest bond and so grow with it, are Gd 6.97, Rh −0.09 μB.", "This is the lowest state found from five collinear starts. On the structure relaxed from parallel spins, rougher runs with fewer k-points give the states these energies in meV per Gd, by the share of Gd–Gd pairs that are opposed: 1/3 at 3.46 Å, 0.0; parallel, 0; 2/3 at 3.46 Å, +1.2; 1/6 at 3.46 Å, +1.7; all at 3.46 Å, +7.4. With each relaxed and with the full k-points, the best other state lies 0.7 meV per Gd higher.", "Band gap (PBE): none, so it is a metal. The density of states at the Fermi level, averaged over about 0.1 eV, is 0.57 per eV per atom. Its spin polarisation is 1%, in favour of the majority spin."]}, "run_times": {"this_calculation": ["PBE single point, 8 runs (spin-polarised): from 1 s (2 atoms, 256 k-points) to 12 s (8 atoms, 432 k-points, light settings) on 4 vCPUs (AMD EPYC), summing to 32 s.", "PBE relaxation, 3 runs (2 atoms, spin-polarised, 4 steps): from 11 s (2,000 k-points) to 19 s (5,488 k-points) on 4 vCPUs (AMD EPYC), summing to 46 s.", "PBE relaxation (4 atoms, 2,744 k-points, spin-polarised, 4 steps): 22 s on 16 vCPUs (AMD EPYC).", "PBE single point with band energies (2 atoms, 5,488 k-points, bands at 190 k-points, spin-polarised): 9 s on 4 vCPUs (AMD EPYC).", "Together these used 12 vCPU-minutes."]}}